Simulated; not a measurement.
{"formula": "Mn3Fe2O8", "space_group": "Pmn2_1", "property": "band gap", "method": {"name": "HSE06, without phonons or spin–orbit coupling", "program": "dft", "known_error": "In our tests on 44 magnetic insulators of 3d metals, HSE06 missed the measured gap, mostly an edge of absorption, by 0.7 eV on average, and was usually too wide."}, "notes": ["The least direct gap is taken within one spin.", "HSE06 can hold up moments and open a false gap in a compound that is really a metal, as many with one d electron or a mixed valence are.", "Coordinates of k are in the reciprocal axes of the conventional cell.", "The remaining notes are on the crystal's structure and ground state.", "r²SCAN+U can choose the wrong magnetic order, or give one to a crystal that really has none."], "values": {"band_gap_eV": 0.45, "gap_type": "indirect", "valence_top_at": "zone-boundary point k = (0.5, 0.5, 0.5)", "conduction_bottom_at": "Γ", "least_direct_gap_eV": 0.57, "least_direct_gap_at": "Γ", "sizes_of_the_largest_moments_within_atomic_spheres_μB": {"Fe": 3.88, "Mn": 3.26, "O": 0.2}}, "structure": {"cell": {"a": 5.728, "b": 5.139, "c": 9.188}, "sites": [["Mn", "2a", 0, 0.1849, 0], ["Mn", "4b", 0.2434, 0.3213, 0.4947], ["Fe", "2a", 0, 0.8067, 0.6736], ["Fe", "2a", 0, 0.8149, 0.2889], ["O", "2a", 0, 0.1727, 0.3852], ["O", "2a", 0, 0.4534, 0.6119], ["O", "2a", 0, 0.5552, 0.1132], ["O", "2a", 0, 0.8276, 0.8798], ["O", "4b", 0.2285, 1.0022, 0.1192], ["O", "4b", 0.2442, 0.3454, 0.8913]], "relaxed_in": "r²SCAN+U (U = 1.7 eV on Mn and 2.5 eV on Fe)", "starting_structure": "a guess, made by putting other elements into another crystal's structure, and relaxing or resizing it with learned potentials"}, "ground_state": {"method": "r²SCAN+U", "program": "dft", "energy_above_hull_meV_per_atom": 35, "band_gap_eV": 0.1, "magnetic_order": "ferrimagnetic"}, "notes_on_the_results": {"notes": ["Both edges belong to the majority spin."]}, "run_times": {"this_property": ["HSE06 single point with band energies, 3 runs (26 atoms, 24 k-points, spin-polarised): from 76 s to 92 s (both of those: bands at 6 k-points) on 16 vCPUs, summing to 4.2 min.", "PBEsol+U single point, 2 runs (26 atoms, 12 k-points, spin-polarised): 14 to 15 s each on 4 vCPUs (AMD EPYC).", "PBEsol+U search for the lowest filling of the orbitals (26 atoms, 12 k-points, spin-polarised, light settings): 89 s on 4 vCPUs (AMD EPYC).", "Together these used 75 vCPU-minutes."]}}